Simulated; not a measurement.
{"formula": "La2Pt4GeAs3", "space_group": "P-4m2", "property": "relaxed structure and formation energy", "method": {"name": "r²SCAN", "program": "our DFT code", "known_error": "On compounds other than oxides and halides in our tests, it missed measured formation enthalpies by 0.06 eV per atom and volumes by 1.6% on average. Its competing phases and elements may have used any of our builds. Put on one zero, their energies agreed within 0.13 meV per atom in nine of ten, but about one magnetic run in fifty ended in another state."}, "notes": ["A learned potential took the relaxation's first steps, and DFT finished it. No distortion of lower symmetry was looked for, except any that an order of spins or orbitals brings, so the crystal may be unstable against one.", "The values with spin–orbit coupling rest on a further run, with no atom moved. All the others leave it out. In our tests on six compounds, our DFT code and VASP differed by 0.01 eV per atom on average in the coupling's effect on the formation energy.", "The hull is built from a list of measured and predicted phases of these elements, in the same method. Most of those were relaxed by a learned potential and then loosely by DFT, which in a few left the potential's cell as it was.", "In our tests the cohesive energies of 22 transition metals missed by 0.4 eV per atom on average, and a compound carries its elements' errors in proportion.", "The states at the Fermi level are averaged over about 0.1 eV.", "A label such as Pt1 counts that element's sites, in the structure's order.", "Our list of phases has no other structure of this formula, so none was compared."], "values": {"formation_energy_eV_per_atom": -1.024, "energy_above_hull_meV_per_atom": 64, "cohesive_energy_eV_per_atom": 5.33, "band_gap_eV": 0.0, "states_at_fermi_level_per_eV_per_atom": 0.37, "unenhanced_sommerfeld_coefficient_mJ_per_K2_per_mol_of_atoms": 0.87, "density_g_per_cm3": 11.44, "volume_Å3_per_atom": 19.68, "magnetic_order": "none", "formation_energy_with_spin_orbit_eV_per_atom": -1.003, "band_gap_with_spin_orbit_eV": 0.0, "states_at_fermi_level_with_spin_orbit_per_eV_per_atom": 0.38, "dimensions_of_bonding": 3, "is_polar": false, "nearest_neighbours_Å": {"Pt–As": 2.48, "Pt–Ge": 2.52, "La–Pt": 3.32}, "neighbours": {"La": "8 Pt (4 at 3.32 and 4 at 3.41 Å), 6 As (4 at 3.34 and 2 at 3.36 Å) and 2 Ge at 3.36 Å [LaAs₆ trigonal prism; 1 more As at 3.79 Å]", "Pt1 and Pt2": "4 As at 2.58 Å, 4 Pt at 3.14 Å and 4 La at 3.32 Å [PtAs₄ tetrahedron, angles 105 to 119°]", "Pt3": "3 As (1 at 2.48 and 2 at 2.52 Å), 2 Ge at 2.52 Å and 4 La at 3.41 Å", "Ge": "4 Pt at 2.52 Å and 4 La at 3.36 Å", "As1": "4 Pt at 2.52 Å and 4 La at 3.36 Å [distorted AsPt₄La₄ triangular dodecahedron]", "As2": "5 Pt (1 at 2.48 and 4 at 2.58 Å) and 4 La at 3.34 Å"}, "lowest_mixture_of_other_formulas": [{"formula": "LaPtAs", "space_group": "P6_3/mmc", "share_of_atoms": 0.396, "formation_energy_eV_per_atom": -1.473, "structure_is_by_analogy": true}, {"formula": "PtAs2", "space_group": "Pa-3", "share_of_atoms": 0.252, "formation_energy_eV_per_atom": -0.592, "structure_is_from": "the Materials Project"}, {"formula": "LaPt2Ge2", "space_group": "P2_1/c", "share_of_atoms": 0.22, "formation_energy_eV_per_atom": -1.045, "structure_is_from": "the Materials Project"}, {"formula": "La2Pt8Ge", "space_group": "Amm2", "share_of_atoms": 0.132, "formation_energy_eV_per_atom": -0.949, "structure_is_from": "OQMD"}], "energy_above_that_mixture_meV_per_atom": 64}, "structure": {"cell": {"a": 4.438, "c": 9.991}, "sites": [["La", "2g", 0, 0.5, 0.2475], ["Pt", "1a", 0, 0, 0], ["Pt", "1b", 0.5, 0.5, 0], ["Pt", "2g", 0, 0.5, 0.62], ["Ge", "1c", 0.5, 0.5, 0.5], ["As", "1d", 0, 0, 0.5], ["As", "2g", 0, 0.5, 0.8683]], "relaxed_in": "r²SCAN", "before_relaxation": {"source": "a calculated one from the Alexandria database", "space_group": "P-4m2", "cell": {"a": 4.443, "c": 10.147}, "sites": [["La", "2g", 0, 0.5, 0.2471], ["Pt", "1a", 0, 0, 0], ["Pt", "1b", 0.5, 0.5, 0], ["Pt", "2g", 0, 0.5, 0.6221], ["Ge", "1c", 0.5, 0.5, 0.5], ["As", "1d", 0, 0, 0.5], ["As", "2g", 0, 0.5, 0.8672]]}}, "notes_on_the_results": {"notes": ["Through its 6 As, La shares faces with 2 La, edges with 2 La and 9 Pt, and corners with 8 La (La–As–La 124 to 140°) and 10 Pt. Through their 4 As, Pt1 and Pt2 each share edges with 4 La and 4 Pt, and corners with 8 La and 8 Pt (Pt–As–Pt 119 to 121°). Through its 3 As, Pt3 shares edges with 5 La, and corners with 2 La and 10 Pt (Pt–As–Pt 103 to 123°). That count leaves out Ge.", "The formation energy is relative to double hcp La, fcc Pt, diamond Ge and black As (not its usual form).", "No lower state came from starting with parallel spins."]}, "run_times": {"relaxation_and_ground_state": ["The learned potential PET-MAD, first guess at the structure, which DFT may not use (10 atoms): 10 s on 4 vCPUs (Intel Xeon).", "Our DFT code, r²SCAN single point, 5 runs (10 atoms): from 11 s (192 k-points, light settings) to 24 s (192 k-points, spin-polarised, light settings) on 4 vCPUs (AMD EPYC), summing to 1.7 min.", "Our DFT code, r²SCAN relaxation (10 atoms, 196 k-points, 5 steps): 23 s on 4 vCPUs (AMD EPYC).", "Our DFT code, r²SCAN single point with band energies (10 atoms, 256 k-points, bands at 115 k-points): 12 s on 16 vCPUs (AMD EPYC).", "Our DFT code, r²SCAN single point with density of states (10 atoms, 147 k-points, 1,176-point k-mesh for the density of states): 14 s on 16 vCPUs (AMD EPYC).", "Our DFT code, r²SCAN+SOC single point with density of states (10 atoms, 147 k-points, 1,176-point k-mesh for the density of states): 40 s on 16 vCPUs (AMD EPYC).", "Together these used 26 vCPU-minutes."]}}